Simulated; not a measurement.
{"formula": "MgTe", "space_group": "R-3m", "property": "dielectric response", "method": {"name": "r²SCAN perturbation theory for the field, and r²SCAN+rVV10 finite displacements for the vibrations, at 0 K", "program": "dft", "known_error": "In our tests against measurements, in r²SCAN, electronic permittivities of main-group and closed-shell compounds were typically 4% too high (65 crystals), and static ones under 20 were 4% off (85, mostly measured at room temperature)."}, "notes": ["The indices and the reflectance, at normal incidence, hold well below the gap and above the vibrations, and the polarisability is by Clausius and Mossotti's relation. A single permittivity is a mean over directions, and the single index and the reflectance follow from the mean electronic permittivity. The principal indices are listed lowest first, and the birefringence is their spread.", "Tensors have x along a and y in the plane of a and b, and a Born tensor is that of the atom at its site's listed position, with a row for each direction of the field.", "The listed frequencies are harmonic, at Γ and transverse, with each degenerate set given once. Stability away from Γ wasn't calculated.", "The values leave out spin–orbit coupling.", "The remaining notes are on the crystal's structure and ground state.", "The gap in r²SCAN+rVV10 is typically 20 to 30% too narrow, by our tests.", "With spin–orbit coupling a gap in r²SCAN+rVV10 is usually too narrow, so it needn't be nearer the real one than the gap without."], "caution": "The crystal's structure or ground state is in some doubt; see the notes after the results.", "values": {"static_permittivity": 6.84, "electronic_permittivity": 4.96, "ionic_permittivity": 1.87, "refractive_index": 2.23, "principal_refractive_indices": [2.161, 2.261, 2.261], "birefringence": 0.1, "reflectance_below_the_gap": 0.145, "electronic_polarisability_Å3_per_formula_unit": 8.99, "static_permittivity_tensor": [[7.38, 0, 0], [0, 7.38, 0], [0, 0, 5.75]], "electronic_permittivity_tensor": [[5.11, 0, 0], [0, 5.11, 0], [0, 0, 4.67]], "born_charges_e": [{"site": "Mg", "mean": 1.72, "tensor": [[1.96, 0, 0], [0, 1.96, 0], [0, 0, 1.25]]}, {"site": "Te", "mean": -1.72, "tensor": [[-1.96, 0, 0], [0, -1.96, 0], [0, 0, -1.25]]}], "infrared_active_frequencies_cm-1": [230, 248], "permittivity_that_each_adds": [0.36, 1.51], "other_optical_frequencies_cm-1": [63, 106, 203, 258], "highest_polar_longitudinal_frequency_cm-1": 298}, "measured": ["Measured on MgTe (β, wurtzite, P63mc): static permittivity 6.1.", "Measured on MgTe (phase not stated): zone-centre LO phonon 292 cm⁻¹ (300 K, Raman spectroscopy)."], "structure": {"cell": {"a": 4.633, "c": 21.358}, "sites": [["Mg", "6c", 0, 0, 0.1173], ["Te", "6c", 0, 0, 0.2526]], "relaxed_in": "r²SCAN+rVV10", "starting_structure": "a calculated one from the Alexandria database"}, "ground_state": {"method": "r²SCAN+rVV10", "program": "dft", "energy_above_hull_meV_per_atom": 71, "magnetic_order": "none"}, "notes_on_the_results": {"notes": ["Of the 1.87 that the ions add to the mean permittivity, 1.51 comes from the vibration at 248 cm⁻¹ (kinetic energy 84% Mg and 16% Te) and 0.36 from that at 230 cm⁻¹ (84% Mg and 16% Te). The polar vibrations' mean frequency, weighted by what each adds and taken over inverse squares, is 244 cm⁻¹.", "The lowest optical vibration's kinetic energy is 89% Te and 11% Mg, and the highest one's 89% Mg and 11% Te.", "The structure's symmetry forbids piezoelectricity.", "The remaining notes are on the crystal's structure and ground state.", "The crystal lies 71 meV per atom above another structure of this formula, a measured one (COD 1538744) in space group P6_3mc."]}, "run_times": {"this_property": ["r²SCAN+rVV10 finite-difference Γ-point phonons with their ground state (4 atoms, 108 k-points): 15 s on 16 vCPUs (Intel Xeon).", "r²SCAN DFPT permittivity and Born charges with their ground state (4 atoms, 108 k-points, further k-points of its own for the field's response): 78 s on 4 vCPUs (Intel Xeon).", "Together these used 9.2 vCPU-minutes."]}}